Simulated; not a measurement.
{"formula": "BaLa2In2", "space_group": "P4/mbm", "property": "electric field gradients and quadrupole couplings", "method": {"name": "r²SCAN", "program": "dft", "known_error": "In our tests on 74 crystals, none a known magnet or with a U, 83 quadrupole couplings lay typically 10% from the measured ones, but small ones can be far off, and in four salts with nearly degenerate d orbitals Fe's Mössbauer splittings were mostly 1.6 to 3 times too large."}, "notes": ["The gradients are for atoms at rest. Vzz is the tensor's principal value of largest size. A coupling is the size of eQVzz/h, for the isotope's tabulated quadrupole moment Q (Stone, IAEA, INDC(NDS)-0833, 2021).", "Spin–orbit coupling is left out, which can move the gradients at and beside In. In our tests it moved some heavy elements' by next to nothing, and Bi's in Bi₂Se₃ by over half.", "The gradients are those of the magnetic state, whose order, uneven filling of the orbitals or slight distortion can give a site a gradient or an asymmetry that the structure's symmetry forbids. Where it makes a site's atoms differ, the largest is given. An NQR line leaves out the hyperfine field of that order, which would split it."], "caution": "Some of these results are doubtful; see the notes after them.", "values": {"sites": {"Ba": {"Vzz_1e21_V_per_m2": 9.48, "asymmetry": 0.0, "isotope": "137Ba", "quadrupole_coupling_size_MHz": 54.1, "highest_NQR_line_MHz": 27.0}, "La": {"Vzz_1e21_V_per_m2": 8.62, "asymmetry": 0.87, "isotope": "139La", "quadrupole_coupling_size_MHz": 42.9, "highest_NQR_line_MHz": 8.45}, "In": {"Vzz_1e21_V_per_m2": -13.1, "asymmetry": 0.88, "Vzz_axis": "at right angles to c", "isotope": "115In", "quadrupole_coupling_size_MHz": 245, "highest_NQR_line_MHz": 38.2}}}, "structure": {"cell": {"a": 9.657, "c": 3.67}, "sites": [["Ba", "2a", 0, 0, 0], ["La", "4g", 0.1175, 0.6175, 0], ["In", "4h", 0.3231, 0.8231, 0.5]], "relaxed_in": "r²SCAN", "starting_structure": "a calculated one from the Alexandria database"}, "ground_state": {"method": "r²SCAN", "program": "dft", "energy_above_hull_meV_per_atom": 43, "magnetic_order": "ferromagnetic", "kind_of_order_is_decided_in_this_method": false}, "notes_on_the_results": {"notes": ["By Löwdin's projections, In's p orbital along the axis of Vzz holds 0.84 electrons, and the two across it 0.72 each on average. These counts move charge from anions to cations, so they compare only between sites with like neighbours, and to about 0.03 electron. In our tests an imbalance of under 0.2 electron followed the gradient poorly.", "At Ba and La, a coarser mesh of k-points may change the gradient by up to a quarter, or by 0.04 × 10²¹ V/m² where it is small.", "Where the asymmetry is near 1, Vzz's sign and axis say little.", "The remaining notes are on the crystal's structure and ground state.", "The magnetic order is undecided, since the lowest states are too close to rank with confidence. DFT often gives a metal weak moments that the real one lacks, so this one's may not be real."]}, "run_times": {"this_property": ["r²SCAN single point with electric field gradients, 2 runs (10 atoms, spin-polarised): 46 s (550 k-points) and 75 s (1,176 k-points) on 16 vCPUs (AMD EPYC).", "r²SCAN single point (10 atoms, 252 k-points, spin-polarised): 36 s on 16 vCPUs (AMD EPYC).", "Together these used 42 vCPU-minutes."]}}